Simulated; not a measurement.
{"formula": "NaSrScCl6", "space_group": "P-31c", "property": "orbital make-up of the electronic states", "method": {"name": "r²SCAN+rVV10, with Löwdin's projections of the states", "program": "our DFT code", "known_error": "In our tests on 61 crystals, our DFT code and VASP agreed within 0.05 eV on a centre and 1 point on a share nine times in ten, but another choice of orbitals often changes a share by 10 to 60% of itself, and typically moves a centre by 0.1 eV, or by 0.3 for an early metal's d and 0.7 for a metal's p."}, "notes": ["Our DFT code projects the states on free atoms' orbitals, made orthogonal by Löwdin's method, and our own script averages over energy, so counts and shares are approximate.", "A shell's centre is the mean energy of the middle 80% of its filled states, over all its element's atoms, and its marks are the means around their 10% and 90% points. Its count includes its share of the bonds, so a formally empty shell has one too.", "Energies are from the valence-band top, and states are counted down to −17 eV. A shell may have gaps between its marks, so its centre is a mean and needn't be a level. Weight in a distant band can pull a mark far out, and the centre too.", "The shares of the highest filled and the lowest empty state are means over any states that are degenerate with them. Those within 0.3 eV can differ, since a flatter band nearby can outweigh that state.", "The rest of the states lies in shells that aren't named, such as most elements' outer s, or in no orbital, as between the atoms. Most metals' empty p shells aren't projected on, so their neighbours' counts and shares take in part of that weight.", "The empty d shell of Sr is projected on for the shares, and not for the counts.", "The d shells of Sr and Sc are wide enough to take in part of the neighbours' states, so their weight in the filled states can be too high.", "The remaining notes are on the crystal's structure and ground state.", "The gap of a halide in r²SCAN+rVV10 is typically 25 to 35% too narrow, by our tests."], "structure": {"cell": {"a": 6.937, "c": 11.582}, "sites": [["Na", "2b", 0, 0, 0], ["Sr", "2c", "1/3", "2/3", 0.25], ["Sc", "2d", "2/3", "1/3", 0.25], ["Cl", "12i", 0.0425, 0.3685, 0.6264]], "relaxed_in": "r²SCAN+rVV10", "starting_structure": "a calculated one from the Alexandria database"}, "values": {"filled_shells": {"Sc 3d": {"electrons_per_atom": 1.5, "centre_eV": null, "lower_mark_eV": null, "upper_mark_eV": -1.4}, "Cl 3p": {"electrons_per_atom": 5.6, "centre_eV": -1.38, "lower_mark_eV": -2.4, "upper_mark_eV": -0.4}}, "shares_within_0.3_eV_of_the_valence_band_top_percent": {"Cl 3p": 98, "Sr 4d": 1}, "shares_within_0.3_eV_of_the_conduction_band_bottom_percent": {"Sc 3d": 86, "Cl 3p": 9, "Sr 4d": 2, "the rest": 3}, "shares_of_the_highest_filled_state_percent": {"Cl 3p": 100}, "shares_of_the_lowest_empty_state_percent": {"Sc 3d": 85, "Cl 3p": 8, "Sr 4d": 3, "the rest": 5}}, "ground_state": {"method": "r²SCAN+rVV10", "program": "our DFT code", "energy_above_hull_meV_per_atom": 32, "magnetic_order": "none"}, "notes_on_the_results": {"notes": ["Part of Sc 3d lies far down, among the s bands, which pull its lower mark down to −10.6 eV, and can pull its centre too, which comes out at −2.50 eV, so neither is given as a value."]}, "run_times": {"this_property": ["Our DFT code, r²SCAN+rVV10 single point with density of states, 2 runs (18 atoms, 48 k-points, 405-point k-mesh for the density of states): 17 to 25 s each on 16 vCPUs (Intel Xeon).", "Of these, the runs added for the analysis of the shells (methods run: r²SCAN+rVV10) used 4.5 vCPU-minutes.", "Of these, the runs added for the analysis of the band edges (methods run: r²SCAN+rVV10) used 6.7 vCPU-minutes.", "A calculation may also rest on runs that weren't added for it."]}}